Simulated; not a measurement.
{"formula": "NH4Li(NH3)4PNH2S3·NH3", "space_group": "P-1", "property": "band gap under pressure", "method": {"name": "r²SCAN+rVV10, from cells of slightly less and more volume with the shape and atoms relaxed, at 0 K", "program": "dft", "known_error": "In our tests of r²SCAN on nine mostly stiff crystals without moments, the gap's dE/d ln V was on average 1.0 eV from the measured one and its dE/dP 7 meV per GPa, though a soft crystal's error per GPa can be many times that."}, "notes": ["Its molecules, chains or layers are only weakly bound to one another, so the modulus, and any slope per GPa, is rough.", "The remaining notes are on the crystal's structure and ground state.", "In a crystal of molecules, the gap in r²SCAN+rVV10 was typically 35 to 45% narrower than by G₀W₀ in our tests."], "values": {"gap_slope_with_pressure_meV_per_GPa": 122, "gap_slope_with_log_volume_eV": -1.77, "least_direct_gap_slope_with_log_volume_eV": -1.75, "hydrostatic_bulk_modulus_GPa": 14.5}, "structure": {"cell": {"a": 7.046, "b": 7.031, "c": 13.005, "alpha": 87.92, "beta": 88.39, "gamma": 74.45}, "sites": [["Li", "2i", 0.0637, 0.28, 0.4141], ["P", "2i", 0.4519, 0.683, 0.8008], ["N", "2i", 0.0086, 0.4571, 0.6688], ["N", "2i", 0.0161, 0.1758, 0.915], ["N", "2i", 0.128, 0.0652, 0.3031], ["N", "2i", 0.1793, 0.7668, 0.5083], ["N", "2i", 0.2629, 0.6772, 0.8836], ["N", "2i", 0.3172, 0.2367, 0.4954], ["N", "2i", 0.3741, 0.8499, 0.0961], ["H", "2i", 0.0085, 0.6768, 0.1003], ["H", "2i", 0.0024, 0.033, 0.2811], ["H", "2i", 0.0217, 0.3411, 0.6223], ["H", "2i", 0.0622, 0.1512, 0.9887], ["H", "2i", 0.0997, 0.548, 0.2785], ["H", "2i", 0.1291, 0.1033, 0.8681], ["H", "2i", 0.1395, 0.4307, 0.7055], ["H", "2i", 0.1625, 0.9028, 0.4745], ["H", "2i", 0.1367, 0.6797, 0.8469], ["H", "2i", 0.1719, 0.1446, 0.2442], ["H", "2i", 0.2635, 0.6698, 0.458], ["H", "2i", 0.2357, 0.9359, 0.3073], ["H", "2i", 0.2245, 0.8464, 0.0899], ["H", "2i", 0.2642, 0.7633, 0.5711], ["H", "2i", 0.2952, 0.5618, 0.9359], ["H", "2i", 0.3433, 0.3509, 0.5334], ["H", "2i", 0.3567, 0.1185, 0.5454], ["H", "2i", 0.3808, 0.9933, 0.1043], ["H", "2i", 0.4158, 0.2094, 0.4351], ["H", "2i", 0.4317, 0.7657, 0.1608], ["H", "2i", 0.455, 0.7919, 0.0319], ["S", "2i", 0.3185, 0.3405, 0.1018], ["S", "2i", 0.3692, 0.9477, 0.7271], ["S", "2i", 0.4932, 0.545, 0.2968]], "relaxed_in": "r²SCAN+rVV10", "starting_structure": "a measured one from the Crystallography Open Database"}, "ground_state": {"method": "r²SCAN+rVV10", "program": "dft", "energy_above_hull_meV_per_atom": 0, "band_gap_eV": 3.67, "magnetic_order": "none"}, "notes_on_the_results": {"notes": ["With 2% less and more volume (steps of 0.02 in ln V), and the shape and atoms relaxed, the pressure changes by +0.31 and −0.27 GPa, which is a bulk modulus of 14.5 GPa. Each 1% of volume changes a by 0.34%, b by 0.53% and c by 0.20%, and the angles too.", "The r²SCAN+rVV10 gap changes by +34 meV when squeezed and by −37 meV when stretched, so dE/d ln V is −1.77 eV and dE/dP is 122.5 meV per GPa.", "The least direct gap changes by +34 meV when squeezed and by −37 meV when stretched, so its dE/d ln V is −1.75 eV and its dE/dP is 121.1 meV per GPa.", "The remaining notes are on the crystal's structure and ground state.", "Its volume ends 6% smaller than in the measured structure from which it began. The calculation leaves out thermal and zero-point expansion."]}, "run_times": {"this_property": ["r²SCAN+rVV10 relaxation in a fixed cell, 11 runs (66 atoms, 72 k-points): from 41 s (5 steps) to 3.5 min (8 steps) on 16 vCPUs, summing to 14 min.", "r²SCAN+rVV10 single point with band energies, 3 runs (66 atoms, 18 k-points): from 27 s (bands at 37 k-points) to 55 s (bands at 61 k-points) on 16 vCPUs (Intel Xeon), summing to 2.1 min.", "Together these used 4.4 vCPU-hours."]}}